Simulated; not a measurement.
{"series": "Crystals in I4/mcm with 4 Zr and 2 X in the primitive cell: Hall coefficients", "what_changes": "the element X, and at times its site or the structure's type", "about": "These values are gathered from the members' own records, and the series may have further members that aren't given here. A pair of members is compared in the methods that have both. The methods disagree on it if two put it in opposite orders, each by more than any stated margin, and it's otherwise too close to tell if one is within that margin. Signs are counted likewise. A percentage is null where the mean size is within the margin. Agreement between methods doesn't show that they're right.", "quantities": [{"quantity": "the mean weak-field Hall coefficient at 295 K, for equal mean free paths, in 1e-10 m³/C", "methods_and_checks": ["Plane-wave PAW DFT, on perfect crystals at zero pressure, some of which may really be disordered, or stable only at another pressure or temperature. The main method is r²SCAN. Every method takes the main one's 0 K lattice. The transport is semiclassical, and the scattering isn't calculated: all states are assumed to have equal paths. The mean is a third of the Hall tensor's trace, and is negative for electrons. Our Hall coefficients missed their lab check, which was fixed beforehand for equal paths. In 15 nonmagnetic compounds at room temperature, two of them silicides and none an aluminide, the main method's differed from the measured ones by a median 59%, with one sign wrong, and 5 of 14 elements' signs were wrong too. For equal times the compounds' differed by 57%, with no sign wrong. With the phonons' own scattering they differed by 39%, with no sign wrong, in the 14 that gave a value. Most of the measurements are of films or were read off figures, and three doubtful ones were left out. Other studies of three of our worst misses, which we looked for only afterwards, differ from those used by up to tenfold and lie nearer to ours, so these figures may overstate our errors up to twofold."], "members": [{"member": "Zr2Al (I4/mcm)", "note": "In HSE06 the program warned of a possible lower state, with a gap or unpaired spins, though true metals can get that warning too. None was searched for. In r²SCAN its bands' parts of the mean Hall coefficient for equal paths nearly cancel, so unequal scattering could change even its sign.", "r²SCAN": 1.45, "PBEsol": 1.67, "LAK": 0.979, "HSE06": 0.819, "r²SCAN with spin–orbit coupling": 1.53}, {"member": "Zr2Si (I4/mcm)", "note": "For a field along at least one axis, the Hall coefficient's sign depends on the scattering. In r²SCAN its bands' parts of the mean Hall coefficient for equal paths nearly cancel, so unequal scattering could change even its sign. In r²SCAN its ρλ differs 2.4-fold between directions, so a polycrystal's Hall coefficient can lie far from this mean.", "r²SCAN": 2.87, "PBEsol": 2.85, "LAK": 3.03, "HSE06": 3.36, "r²SCAN with spin–orbit coupling": 2.86}, {"member": "Zr2Ni (I4/mcm)", "note": "In HSE06 the program warned of a possible lower state, with a gap or unpaired spins, though true metals can get that warning too. None was searched for. The mean Hall coefficient's sign depends on the scattering: r²SCAN's for equal paths is the opposite of that for equal times, and so may be wrong. In r²SCAN its bands' parts of the mean Hall coefficient for equal paths nearly cancel, so unequal scattering could change even its sign.", "r²SCAN": 0.303, "PBEsol": -0.387, "LAK": 1.86, "HSE06": 1.21, "r²SCAN with spin–orbit coupling": 0.322}, {"member": "Zr2Ga (I4/mcm)", "note": "In HSE06 the program warned of a possible lower state, with a gap or unpaired spins, though true metals can get that warning too. None was searched for.", "r²SCAN": 1.67, "PBEsol": 2.1, "LAK": 1.43, "HSE06": 1.83, "r²SCAN with spin–orbit coupling": 1.71}, {"member": "Zr2Rh (I4/mcm)", "note": "In HSE06 the program warned of a possible lower state, with a gap or unpaired spins, though true metals can get that warning too. None was searched for. Its lattice has imaginary harmonic phonons at 295 K in r²SCAN, of up to 8.6i meV. Whether the real crystal keeps this structure wasn't calculated. In r²SCAN its bands' parts of the mean Hall coefficient for equal paths nearly cancel, so unequal scattering could change even its sign.", "r²SCAN": 0.388, "PBEsol": 0.214, "LAK": 0.721, "HSE06": 0.468, "r²SCAN with spin–orbit coupling": 0.321}, {"member": "Zr2Ir (I4/mcm)", "note": "In HSE06 the program warned of a possible lower state, with a gap or unpaired spins, though true metals can get that warning too. None was searched for. Its lattice has imaginary harmonic phonons at 295 K in r²SCAN, of up to 8.5i meV. Whether the real crystal keeps this structure wasn't calculated. The mean Hall coefficient's sign depends on the scattering: r²SCAN's for equal paths is the opposite of that for equal times, and so may be wrong. In r²SCAN its bands' parts of the mean Hall coefficient for equal paths nearly cancel, so unequal scattering could change even its sign.", "r²SCAN": -0.773, "PBEsol": -1.03, "LAK": -0.685, "HSE06": -0.448, "r²SCAN with spin–orbit coupling": -1.43}], "agreement": {"margin": 0.05, "all methods": {"on_each_member's_sign": {"agree": 5, "disagree": 1}, "on_each_pair's_order": {"agree": 12, "disagree": 3}}, "PBEsol against r²SCAN": {"on_each_member's_sign": {"agree": 5, "disagree": 1}, "on_each_pair's_order": {"agree": 15, "disagree": 0}, "mean_difference": -0.0818, "mean_absolute_difference_as_percent_of_the_mean_size": 24.0, "mean_absolute_difference_in_changes_between_members_as_percent_of_their_mean_size": 30.7}, "LAK against r²SCAN": {"on_each_member's_sign": {"agree": 6, "disagree": 0}, "on_each_pair's_order": {"agree": 12, "disagree": 3}, "mean_difference": 0.238, "mean_absolute_difference_as_percent_of_the_mean_size": 38.2, "mean_absolute_difference_in_changes_between_members_as_percent_of_their_mean_size": 51.0}, "HSE06 against r²SCAN": {"on_each_member's_sign": {"agree": 6, "disagree": 0}, "on_each_pair's_order": {"agree": 13, "disagree": 2}, "mean_difference": 0.222, "mean_absolute_difference_as_percent_of_the_mean_size": 34.8, "mean_absolute_difference_in_changes_between_members_as_percent_of_their_mean_size": 38.9}, "r²SCAN with spin–orbit coupling against r²SCAN": {"on_each_member's_sign": {"agree": 6, "disagree": 0}, "on_each_pair's_order": {"agree": 14, "disagree": 0, "too_close_to_tell": 1}, "mean_difference": -0.0992, "mean_absolute_difference_as_percent_of_the_mean_size": 11.7, "mean_absolute_difference_in_changes_between_members_as_percent_of_their_mean_size": 17.3}}}, {"quantity": "the mean weak-field Hall coefficient at 295 K, for equal relaxation times, in 1e-10 m³/C", "methods_and_checks": ["Plane-wave PAW DFT, on perfect crystals at zero pressure, some of which may really be disordered, or stable only at another pressure or temperature. The main method is r²SCAN. Every method takes the main one's 0 K lattice. The transport is semiclassical, and the scattering isn't calculated: all states are assumed to have equal times. The mean is a third of the Hall tensor's trace, and is negative for electrons. Our Hall coefficients missed their lab check, which was fixed beforehand for equal paths. In 15 nonmagnetic compounds at room temperature, two of them silicides and none an aluminide, the main method's differed from the measured ones by a median 59%, with one sign wrong, and 5 of 14 elements' signs were wrong too. For equal times the compounds' differed by 57%, with no sign wrong. With the phonons' own scattering they differed by 39%, with no sign wrong, in the 14 that gave a value. Most of the measurements are of films or were read off figures, and three doubtful ones were left out. Other studies of three of our worst misses, which we looked for only afterwards, differ from those used by up to tenfold and lie nearer to ours, so these figures may overstate our errors up to twofold."], "members": [{"member": "Zr2Al (I4/mcm)", "note": "In HSE06 the program warned of a possible lower state, with a gap or unpaired spins, though true metals can get that warning too. None was searched for. In r²SCAN its bands' parts of the mean Hall coefficient for equal paths nearly cancel, so unequal scattering could change even its sign.", "r²SCAN": 1.91, "PBEsol": 2.13, "LAK": 1.81, "HSE06": 1.89, "r²SCAN with spin–orbit coupling": 1.96}, {"member": "Zr2Si (I4/mcm)", "note": "For a field along at least one axis, the Hall coefficient's sign depends on the scattering. In r²SCAN its bands' parts of the mean Hall coefficient for equal paths nearly cancel, so unequal scattering could change even its sign. In r²SCAN its ρλ differs 2.4-fold between directions, so a polycrystal's Hall coefficient can lie far from this mean.", "r²SCAN": 6.17, "PBEsol": 4.97, "LAK": 7.26, "HSE06": 7.94, "r²SCAN with spin–orbit coupling": 6.1}, {"member": "Zr2Ni (I4/mcm)", "note": "In HSE06 the program warned of a possible lower state, with a gap or unpaired spins, though true metals can get that warning too. None was searched for. The mean Hall coefficient's sign depends on the scattering: r²SCAN's for equal paths is the opposite of that for equal times, and so may be wrong. In r²SCAN its bands' parts of the mean Hall coefficient for equal paths nearly cancel, so unequal scattering could change even its sign.", "r²SCAN": -0.408, "PBEsol": -0.354, "LAK": 0.6, "HSE06": -0.538, "r²SCAN with spin–orbit coupling": -0.271}, {"member": "Zr2Ga (I4/mcm)", "note": "In HSE06 the program warned of a possible lower state, with a gap or unpaired spins, though true metals can get that warning too. None was searched for.", "r²SCAN": 2.04, "PBEsol": 2.07, "LAK": 1.96, "HSE06": 2.15, "r²SCAN with spin–orbit coupling": 2.06}, {"member": "Zr2Rh (I4/mcm)", "note": "In HSE06 the program warned of a possible lower state, with a gap or unpaired spins, though true metals can get that warning too. None was searched for. Its lattice has imaginary harmonic phonons at 295 K in r²SCAN, of up to 8.6i meV. Whether the real crystal keeps this structure wasn't calculated. In r²SCAN its bands' parts of the mean Hall coefficient for equal paths nearly cancel, so unequal scattering could change even its sign.", "r²SCAN": 0.227, "PBEsol": -0.293, "LAK": 0.666, "HSE06": 0.642, "r²SCAN with spin–orbit coupling": 0.267}, {"member": "Zr2Ir (I4/mcm)", "note": "In HSE06 the program warned of a possible lower state, with a gap or unpaired spins, though true metals can get that warning too. None was searched for. Its lattice has imaginary harmonic phonons at 295 K in r²SCAN, of up to 8.5i meV. Whether the real crystal keeps this structure wasn't calculated. The mean Hall coefficient's sign depends on the scattering: r²SCAN's for equal paths is the opposite of that for equal times, and so may be wrong. In r²SCAN its bands' parts of the mean Hall coefficient for equal paths nearly cancel, so unequal scattering could change even its sign.", "r²SCAN": 0.79, "PBEsol": 0.54, "LAK": 0.807, "HSE06": 0.547, "r²SCAN with spin–orbit coupling": -0.574}], "agreement": {"margin": 0.05, "all methods": {"on_each_member's_sign": {"agree": 3, "disagree": 3}, "on_each_pair's_order": {"agree": 12, "disagree": 3}}, "PBEsol against r²SCAN": {"on_each_member's_sign": {"agree": 5, "disagree": 1}, "on_each_pair's_order": {"agree": 14, "disagree": 1}, "mean_difference": -0.278, "mean_absolute_difference_as_percent_of_the_mean_size": 19.7, "mean_absolute_difference_in_changes_between_members_as_percent_of_their_mean_size": 23.1}, "LAK against r²SCAN": {"on_each_member's_sign": {"agree": 5, "disagree": 1}, "on_each_pair's_order": {"agree": 15, "disagree": 0}, "mean_difference": 0.396, "mean_absolute_difference_as_percent_of_the_mean_size": 23.7, "mean_absolute_difference_in_changes_between_members_as_percent_of_their_mean_size": 24.4}, "HSE06 against r²SCAN": {"on_each_member's_sign": {"agree": 6, "disagree": 0}, "on_each_pair's_order": {"agree": 14, "disagree": 1}, "mean_difference": 0.317, "mean_absolute_difference_as_percent_of_the_mean_size": 23.3, "mean_absolute_difference_in_changes_between_members_as_percent_of_their_mean_size": 30.0}, "r²SCAN with spin–orbit coupling against r²SCAN": {"on_each_member's_sign": {"agree": 5, "disagree": 1}, "on_each_pair's_order": {"agree": 13, "disagree": 2}, "mean_difference": -0.198, "mean_absolute_difference_as_percent_of_the_mean_size": 14.6, "mean_absolute_difference_in_changes_between_members_as_percent_of_their_mean_size": 20.0}}}, {"quantity": "the mean weak-field Hall coefficient at 295 K, for the phonons' own scattering, in 1e-10 m³/C", "methods_and_checks": ["Plane-wave PAW DFT, on perfect crystals at zero pressure, some of which may really be disordered, or stable only at another pressure or temperature. The main method is r²SCAN. The linearised Boltzmann equation was solved at 295 K, at each functional's own 0 K lattice and without spin–orbit coupling, with harmonic phonons and their couplings from density-functional perturbation theory. It leaves out thermal expansion, anharmonicity, defects and all other scattering. The mean is a third of the Hall tensor's trace, and is negative for electrons. Our Hall coefficients missed their lab check, which was fixed beforehand for equal paths. In 15 nonmagnetic compounds at room temperature, two of them silicides and none an aluminide, the main method's differed from the measured ones by a median 59%, with one sign wrong, and 5 of 14 elements' signs were wrong too. For equal times the compounds' differed by 57%, with no sign wrong. With the phonons' own scattering they differed by 39%, with no sign wrong, in the 14 that gave a value. Most of the measurements are of films or were read off figures, and three doubtful ones were left out. Other studies of three of our worst misses, which we looked for only afterwards, differ from those used by up to tenfold and lie nearer to ours, so these figures may overstate our errors up to twofold."], "members": [{"member": "Zr2Al (I4/mcm)", "note": "In HSE06 the program warned of a possible lower state, with a gap or unpaired spins, though true metals can get that warning too. None was searched for.", "r²SCAN": 1.8}, {"member": "Zr2Si (I4/mcm)", "note": "In r²SCAN its ρλ differs 2.4-fold between directions, so a polycrystal's Hall coefficient can lie far from this mean.", "r²SCAN": 6.68}, {"member": "Zr2Ni (I4/mcm)", "note": "In HSE06 the program warned of a possible lower state, with a gap or unpaired spins, though true metals can get that warning too. None was searched for.", "r²SCAN": 0.624}, {"member": "Zr2Ga (I4/mcm)", "note": "In HSE06 the program warned of a possible lower state, with a gap or unpaired spins, though true metals can get that warning too. None was searched for.", "r²SCAN": 1.47}, {"member": "Zr2Rh (I4/mcm)", "note": "In HSE06 the program warned of a possible lower state, with a gap or unpaired spins, though true metals can get that warning too. None was searched for. Its lattice has imaginary harmonic phonons at 295 K in r²SCAN, of up to 8.6i meV. Whether the real crystal keeps this structure wasn't calculated. There's no value in r²SCAN."}, {"member": "Zr2Ir (I4/mcm)", "note": "In HSE06 the program warned of a possible lower state, with a gap or unpaired spins, though true metals can get that warning too. None was searched for. Its lattice has imaginary harmonic phonons at 295 K in r²SCAN, of up to 8.5i meV. Whether the real crystal keeps this structure wasn't calculated. There's no value in r²SCAN."}]}, {"quantity": "the transverse magnetoresistance at 295 K, in 10 T and for a path of 10 nm, in %", "methods_and_checks": ["Plane-wave PAW DFT, on perfect crystals at zero pressure, some of which may really be disordered, or stable only at another pressure or temperature. The main method is r²SCAN. Every method takes the main one's 0 K lattice. The transport is semiclassical, and the scattering isn't calculated: all states are assumed to have equal paths. It's a mean over three axes at right angles, and has no lab check."], "members": [{"member": "Zr2Al (I4/mcm)", "note": "In HSE06 the program warned of a possible lower state, with a gap or unpaired spins, though true metals can get that warning too. None was searched for.", "r²SCAN": 3.0, "PBEsol": 3.0, "LAK": 3.0, "HSE06": 2.9, "r²SCAN with spin–orbit coupling": 2.9}, {"member": "Zr2Si (I4/mcm)", "r²SCAN": 2.1, "PBEsol": 2.0, "LAK": 2.2, "HSE06": 2.3, "r²SCAN with spin–orbit coupling": 2.0}, {"member": "Zr2Ni (I4/mcm)", "note": "In HSE06 the program warned of a possible lower state, with a gap or unpaired spins, though true metals can get that warning too. None was searched for.", "r²SCAN": 3.2, "PBEsol": 3.1, "LAK": 3.1, "HSE06": 2.3, "r²SCAN with spin–orbit coupling": 3.0}, {"member": "Zr2Ga (I4/mcm)", "note": "In HSE06 the program warned of a possible lower state, with a gap or unpaired spins, though true metals can get that warning too. None was searched for.", "r²SCAN": 3.2, "PBEsol": 3.4, "LAK": 3.1, "HSE06": 3.1, "r²SCAN with spin–orbit coupling": 3.1}, {"member": "Zr2Rh (I4/mcm)", "note": "In HSE06 the program warned of a possible lower state, with a gap or unpaired spins, though true metals can get that warning too. None was searched for. Its lattice has imaginary harmonic phonons at 295 K in r²SCAN, of up to 8.6i meV. Whether the real crystal keeps this structure wasn't calculated.", "r²SCAN": 2.1, "PBEsol": 2.4, "LAK": 2.0, "HSE06": 1.8, "r²SCAN with spin–orbit coupling": 2.0}, {"member": "Zr2Ir (I4/mcm)", "note": "In HSE06 the program warned of a possible lower state, with a gap or unpaired spins, though true metals can get that warning too. None was searched for. Its lattice has imaginary harmonic phonons at 295 K in r²SCAN, of up to 8.5i meV. Whether the real crystal keeps this structure wasn't calculated.", "r²SCAN": 1.8, "PBEsol": 2.0, "LAK": 1.8, "HSE06": 1.6, "r²SCAN with spin–orbit coupling": 1.7}], "agreement": {"margin": 0.01, "all methods": {"on_each_member's_sign": {"agree": 6, "disagree": 0}, "on_each_pair's_order": {"agree": 10, "disagree": 2, "too_close_to_tell": 3}}, "PBEsol against r²SCAN": {"on_each_member's_sign": {"agree": 6, "disagree": 0}, "on_each_pair's_order": {"agree": 12, "disagree": 0, "too_close_to_tell": 3}, "mean_difference": 0.0833, "mean_absolute_difference_as_percent_of_the_mean_size": 5.8, "mean_absolute_difference_in_changes_between_members_as_percent_of_their_mean_size": 27.7}, "LAK against r²SCAN": {"on_each_member's_sign": {"agree": 6, "disagree": 0}, "on_each_pair's_order": {"agree": 13, "disagree": 0, "too_close_to_tell": 2}, "mean_difference": -0.0333, "mean_absolute_difference_as_percent_of_the_mean_size": 2.6, "mean_absolute_difference_in_changes_between_members_as_percent_of_their_mean_size": 12.5}, "HSE06 against r²SCAN": {"on_each_member's_sign": {"agree": 6, "disagree": 0}, "on_each_pair's_order": {"agree": 11, "disagree": 1, "too_close_to_tell": 3}, "mean_difference": -0.233, "mean_absolute_difference_as_percent_of_the_mean_size": 11.7, "mean_absolute_difference_in_changes_between_members_as_percent_of_their_mean_size": 55.4}, "r²SCAN with spin–orbit coupling against r²SCAN": {"on_each_member's_sign": {"agree": 6, "disagree": 0}, "on_each_pair's_order": {"agree": 13, "disagree": 0, "too_close_to_tell": 2}, "mean_difference": -0.117, "mean_absolute_difference_as_percent_of_the_mean_size": 4.5, "mean_absolute_difference_in_changes_between_members_as_percent_of_their_mean_size": 4.5}}}]}